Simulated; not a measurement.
{"formula": "SrMoO3", "space_group": "C2/m", "property": "a calculation that gave no result", "of": {"calculation": "a search for hops corrected in HSE06", "settings": {"ion": "Sr", "by": "vacancy", "directions": 1}}, "method": {"name": "a search for hops corrected in HSE06, for the crystal as relaxed in r²SCAN+U (U = 2.7 eV on Mo)", "program": "dft"}, "notes": ["The remaining notes are on the crystal's structure and ground state.", "The gap in r²SCAN+U may be too narrow, but a U on Mo or W can also open a gap in a crystal that is really a metal.", "r²SCAN+U can choose the wrong magnetic order, or give one to a crystal that really has none.", "With a U, an order of the d orbitals can distort a crystal far more than it really does."], "caution": "The crystal's structure or ground state is in some doubt; see the notes after the results.", "structure": {"cell": {"a": 7.874, "b": 8.086, "c": 5.596, "beta": 133.94}, "sites": [["Sr", "4i", 0.2489, 0, 0.4986], ["Mo", "4e", 0.25, 0.25, 0], ["O", "4g", 0, 0.2223, 0], ["O", "4h", 0, 0.2142, 0.5], ["O", "4i", 0.3062, 0, 0.0582]], "relaxed_in": "r²SCAN+U (U = 2.7 eV on Mo)", "starting_structure": "a calculated one from the Materials Project"}, "ground_state": {"method": "r²SCAN+U", "program": "dft", "energy_above_hull_meV_per_atom": 9, "magnetic_order": "antiferromagnetic"}, "notes_on_the_results": {"notes": ["No barrier is given for Sr by vacancies, since in the saddle's supercell, atoms over 4.5 Å from the vacancy ended with their orbitals filled otherwise than in the perfect crystal. The search ran in the learned potential PET-OMat, in a supercell of 80 atoms that repeats every 11.2 Å, with the crystal's lattice held. The vacancy is made by removing Sr²⁺, against a uniform background charge. The lattice is r²SCAN+U's, and HSE06's own could give another barrier. r²SCAN+U by the DFT code ran first, and put the saddle that seems to limit the path at 2.89 eV, with no correction for the cell's size. That isn't HSE06's value. In PET-OMat the perfect supercell is slightly unstable: relaxed from small random shifts, its atoms end up to 0.31 Å from their sites, and its energy falls by 5.3 meV per atom, or 0.43 eV in all. The hops are those of the distorted supercell, with one of each kind standing for the rest. As the potential relaxes it, without DFT, the vacancy can rest in several forms. The lowest turned up only along one of the paths, and is on a single site. Another, which is as low, is on a single site. In HSE06, with the potential's correction for the cell's size, the plain vacancy is the lowest, and the form that turned up along a path is 0.05 eV higher. Energies are counted from the vacancy's lowest form, and the potential's values, with the same correction for the cell's size, are in brackets. Those values and all of the potential's other figures below come from structures that the potential relaxed and DFT didn't. The hops calculated in HSE06 are one of 3.93 Å along a, with its saddle at 2.48 eV (2.80); one of 3.94 Å along a, at 2.54 eV (2.75). The potential's own energies, on structures that it relaxed and DFT didn't, give 2.80 eV. Taken as they stand, DFT's give a path along a at 2.54 eV, which includes −0.02 eV for the cell's size, from structures that the potential relaxed and DFT didn't. That figure fails a check, so it may be far off, and doesn't count as a value. In the supercell the potential has 2.82 eV for the saddle that limits its own easiest path, and on the same structures, with no atom moved, a second potential, MACE-MPA-0, has 2.97 eV.", "The remaining notes are on the crystal's structure and ground state.", "The crystal's relaxation began in space group Imma with 10 atoms in the primitive cell, and didn't keep that symmetry.", "The crystal lies 9 meV per atom above another structure of this formula, one from the Materials Project in space group P-1.", "Against the structure on which the magnetic orders were first compared, the lowest one's relaxation strains the crystal by up to 1.3% and shifts atoms by up to 0.09 Å."]}, "run_times": {"this_calculation": ["HSE06 single point, 2 runs (20 atoms, 18 k-points, spin-polarised): 1.8 to 2.5 min each on 16 vCPUs (AMD EPYC).", "HSE06 single point, 13 runs (79 atoms, 4 k-points, spin-polarised, charged cell): 18 to 30 min each on 32 vCPUs (AMD EPYC), summing to 5.2 h.", "r²SCAN+U single point (20 atoms, 18 k-points, spin-polarised): 11 s on 4 vCPUs (AMD EPYC).", "r²SCAN+U single point, 28 runs (79 atoms, 4 k-points, spin-polarised, charged cell): 36 s to 2.1 min each on 16 vCPUs, summing to 25 min.", "The learned potential PET-OMat, relaxations and nudged elastic bands for a vacancy's hops, then single points of the smaller cell in MACE-MPA-0 (79 atoms, at least 5 paths, minima and saddles relaxed again with 319 atoms): 4.7 min on 16 vCPUs (AMD EPYC).", "The learned potential PET-OMat, finite-difference Hessian to precondition DFT's steps, 4 runs (79 atoms): 58 to 61 s each on 4 vCPUs (AMD EPYC), summing to 4.0 min.", "Together these used 175 vCPU-hours."]}}